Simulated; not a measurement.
{"formula": "C12H16CdN2O8", "space_group": "C2/m", "property": "orbital make-up of the electronic states", "method": {"name": "r²SCAN+rVV10, with Löwdin's projections of the states", "program": "our DFT code", "known_error": "In our tests on 61 crystals, our DFT code and VASP agreed within 0.05 eV on a centre and 1 point on a share nine times in ten, but another choice of orbitals often changes a share by 10 to 60% of itself, and typically moves a centre by 0.1 eV, or by 0.3 for an early metal's d and 0.7 for a metal's p."}, "notes": ["Our DFT code projects the states on free atoms' orbitals, made orthogonal by Löwdin's method, and our own script averages over energy, so counts and shares are approximate.", "A shell's centre is the mean energy of the middle 80% of its filled states, over all its element's atoms, and its marks are the means around their 10% and 90% points. Its count includes its share of the bonds, so a formally empty shell has one too.", "What a shell has below the lowest energy that is counted, as in the 2s bands of N, O and F, is left out, so its count can be short.", "In our tests against measurement (in arXiv:1505.05245 and arXiv:2007.11150), r²SCAN put the d states of Zn and Cd 1.6 to 3.2 eV too high.", "Energies are from the valence-band top, and states are counted down to −12 eV, or −17 for Cd 4d. A shell may have gaps between its marks, so its centre is a mean and needn't be a level. Weight in a distant band can pull a mark far out, and the centre too.", "The shares of the highest filled and the lowest empty state are means over any states that are degenerate with them. Those within 0.3 eV can differ, since a flatter band nearby can outweigh that state.", "The rest of the states lies in shells that aren't named, such as most elements' outer s, or in no orbital, as between the atoms. Most metals' empty p shells aren't projected on, so their neighbours' counts and shares take in part of that weight.", "The remaining notes are on the crystal's structure and ground state.", "In a crystal of molecules, the gap in r²SCAN+rVV10 was typically 35 to 45% narrower than by G₀W₀ in our tests."], "values": {"filled_shells": {"N 2p": {"electrons_per_atom": 3.7, "centre_eV": -3.91, "lower_mark_eV": -9.6, "upper_mark_eV": -0.6}, "H 1s": {"electrons_per_atom": 0.5, "centre_eV": -5.94, "lower_mark_eV": -9.2, "upper_mark_eV": -2.9}, "Cd 4d": {"electrons_per_atom": 10.0, "centre_eV": -5.78, "lower_mark_eV": -6.4, "upper_mark_eV": -3.8}, "C 2p": {"electrons_per_atom": 2.6, "centre_eV": -4.61, "lower_mark_eV": -9.4, "upper_mark_eV": -0.8}, "O 2p": {"electrons_per_atom": 4.9, "centre_eV": -3.03, "lower_mark_eV": -7.3, "upper_mark_eV": -0.3}}, "shares_within_0.3_eV_of_the_valence_band_top_percent": {"O 2p": 77, "N 2p": 9, "C 2p": 6, "Cd 4d": 3, "H 1s": 1, "the rest": 4}, "shares_within_0.3_eV_of_the_conduction_band_bottom_percent": {"C 2p": 74, "O 2p": 13, "N 2p": 7, "H 1s": 1, "the rest": 4}, "shares_of_the_highest_filled_state_percent": {"O 2p": 44, "N 2p": 24, "C 2p": 15, "Cd 4d": 7, "H 1s": 3, "the rest": 8}, "shares_of_the_lowest_empty_state_percent": {"C 2p": 75, "O 2p": 14, "N 2p": 4, "H 1s": 3, "the rest": 5}}, "structure": {"cell": {"a": 14.27, "b": 6.737, "c": 8.45, "beta": 116.67}, "sites": [["N", "4i", 0.1595, 0, 0.251], ["H", "4i", 0.0839, 0, 0.4105], ["H", "4i", 0.2485, 0, 0.1138], ["H", "4i", 0.4189, 0, 0.3828], ["H", "4i", 0.4193, 0, 0.6831], ["H", "8j", 0.1032, 0.1689, 0.8214], ["H", "8j", 0.1056, 0.33, 0.9596], ["Cd", "2a", 0, 0, 0], ["C", "4i", 0.1594, 0, 0.4089], ["C", "4i", 0.2446, 0, 0.7395], ["C", "4i", 0.2512, 0, 0.5674], ["C", "4i", 0.2518, 0, 0.245], ["C", "4i", 0.347, 0, 0.3964], ["C", "4i", 0.347, 0, 0.5609], ["O", "4i", 0.154, 0, 0.7305], ["O", "4i", 0.3293, 0, 0.8802], ["O", "8j", 0.0597, 0.238, 0.8672]], "relaxed_in": "r²SCAN+rVV10", "starting_structure": "a measured one from the Crystallography Open Database"}, "ground_state": {"method": "r²SCAN+rVV10", "program": "our DFT code", "energy_above_hull_meV_per_atom": 139, "magnetic_order": "none"}, "notes_on_the_results": {"notes": ["The remaining notes are on the crystal's structure and ground state.", "Its volume ends 6% smaller than in the measured structure from which it began. The calculation leaves out thermal and zero-point expansion."]}, "run_times": {"this_property": ["Our DFT code, r²SCAN+rVV10 single point with density of states (39 atoms, 100 k-points, 800-point k-mesh for the density of states): 88 s on 16 vCPUs (Intel Xeon)."]}}